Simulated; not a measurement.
{"compound": "Hf(C15H39N4Si3)(NHtBu)", "formula": "C19H49HfN5Si3", "g_per_mol": 610.4, "ligands_with_charges_guessed_from_their_bond_lengths": {"C15H39N4Si3": "C[Si](C)(C)[N-]CCN(CC[N-][Si](C)(C)C)CC[N-][Si](C)(C)C, bound by 4 N in the start", "NHtBu": "CC(C)(C)[NH-], bound by 1 N in the start"}, "crystal": "This packing is hypothetical. The start is the measured structure of Zr(C15H39N4Si3)(NHtBu) (at 125 K, Roering et al., 2009, doi:10.1021/om8008684; COD 4068469), with its Zr replaced by Hf. A real crystal of the compound, if there is one, may pack or join in another way, which would probably make it less volatile. Some of its sites were disordered, and only one of each was kept. As it's used here, it's in Cc and is made of molecules, with 2 C19H49HfN5Si3 in a primitive cell.", "method": "Plane-wave PAW DFT in VASP 6.6.1, at 520 eV, without spin–orbit coupling. rev-vdW-DF2 relaxed the crystal, with its cell and in its starting symmetry unless a mode at Γ proved clearly unstable, and the free molecule. r²SCAN-D4, r²SCAN+rVV10 and, in all but the dearest crystals, PBE0-D4 are single points on those structures. The compound is taken to stay this crystal and to evaporate whole: melting, other crystal forms, the loss of a ligand and decomposition weren't calculated, so a value doesn't show that it can be sublimed. Each molecule is in a cube that keeps it over 9 Å from its images, with a dipole correction. The crystal's k-mesh is 2×2×2 for its energies, in a primitive cell of 11.6×11.8×11.8 Å, and repeats over at least 10.5 Å for its relaxation. PBE0's exact exchange is cut off at 7 Å in both phases. No larger or smaller molecule was tried in the vapour. Every method shares rev-vdW-DF2's harmonic vibrations. The crystal has no thermal expansion or disorder, which overstates the entropy of sublimation and the pressure. The gas is ideal, with one conformer and any mirror image. Above its melting point the real pressure is the liquid's, which is lower. The vibrations come from finite differences, of 0.007 Å in the gas and 0.007 Å in the crystal, in a cell of 154 atoms at one k-point, with Phonopy and no dipole–dipole correction. Imaginary modes count as real, and none as under 8 cm⁻¹. By our own approximation, each group that can turn has a weak further spring, so that its entropy tends to a free rotor's and doesn't grow without limit.", "known_errors": ["In a check against measurements, rev-vdW-DF2 met our marks for enthalpies and temperatures, but missed our mark for changes between like compounds. They're mostly halides, carbonyls, cyclopentadienyls and β-diketonates, with no amide or alkoxide. Some vibrations, single points and gases' shapes were redone after its first scores.", "On 69 measured crystals the enthalpy's mean error was 13% in rev-vdW-DF2, 13% in r²SCAN-D4, 19% in r²SCAN+rVV10 and 11% in PBE0-D4, with biases of +8%, +3%, +17% and +3%. Part of that is the measurements', as two of one compound differ by 13% on average, in the 39 that have several. In rev-vdW-DF2 the change between 92 like pairs was off by 14 kJ/mol (81% of its mean size), with the right sign in 40 of the 53 changes of 10 kJ/mol or more.", "On 29, the kelvins at which a measured pressure is reached were off by 8%, 12%, 8% and 12%, in that order of methods, and the pressures by a mean 1.0, 1.6, 1.0 and 1.7 powers of ten. For the 16 metal-organics, hypothetical packings included, log10 of the calculated pressure over the measured one averaged +1.2, +1.9, +0.1 and +2.4, and 9 M(acac)3's entropies of sublimation were 12 to 20% too high, which r²SCAN+rVV10's high enthalpies offset.", "Hypothetical packings were off by 24% in 25 enthalpies and 15% in 6 temperatures, in rev-vdW-DF2. The worst temperature, ZrBr4's, was off by -44%.", "A second DFT program, our DFT code, repeated 44 early crystals' static energies on the same structures. It differed by a mean 1.5% in r²SCAN+rVV10, but was always lower in rev-vdW-DF2: by 4 to 7% for compounds with carbon, and by up to 18% for halides.", "In small crystals, 680 eV (six tested) or finer grids (five) moved the static energies by 0.6% at most. Another 3 Å on the least vacuum and the mesh's least repeat (eleven) moved them by up to 0.3%, or 2% in SbI3. A larger cell for the vibrations moved six crystals' entropies by up to 1.6%, and their lowest optical modes by up to 7%, but in 39 whose first cell had forces of over 0.04 eV/Å it moved the entropy by up to 6%, and in 17 of those a low mode by 10 to 58%. ", "For a random 30 early molecules of over 35 atoms, a longer search of the gas's shapes, from another seed, gained at most 0.6 kJ/mol (0.3% of the static energy). "], "spin": {"net_unpaired_electrons": "0", "about": "No other spin of the crystal's own molecule was calculated."}, "sublimation": [{"change": "Hf(C15H39N4Si3)(NHtBu), crystal → Hf(C15H39N4Si3)(NHtBu), gas", "static_energy_kJ_per_mol": {"rev-vdW-DF2": 140.8, "r²SCAN-D4": 118.3, "r²SCAN+rVV10": 138.6, "PBE0-D4": 116.1, "range": "24.7 kJ/mol, 19% of their mean size"}, "enthalpy_at_298_K_kJ_per_mol": {"rev-vdW-DF2": 138.3, "r²SCAN-D4": 115.7, "r²SCAN+rVV10": 136.0, "PBE0-D4": 113.6, "range": "24.7 kJ/mol, 20% of their mean size"}, "entropy_at_298_K_and_1_bar_J_per_mol_K": 240, "zero_point_change_kJ_per_mol": -0.6}], "vapour_pressure_over_the_crystal": {"°C": [25, 150, 200, 250], "log10_Pa": {"r²SCAN-D4": [-2.7, 3.2, 4.7, 5.9], "r²SCAN+rVV10": [-6.3, 0.7, 2.5, 3.9], "PBE0-D4": [-2.3, 3.5, 4.9, 6.1]}, "K_at_which_it_is_133_Pa_(1_Torr)": {"rev-vdW-DF2": 471, "r²SCAN-D4": 393, "r²SCAN+rVV10": 463, "PBE0-D4": 385, "range": "86 K, 20% of their mean size"}}, "parts_of_the_first_static_energy_kJ_per_mol": {"parting_the_rigid_molecules_in_rev-vdW-DF2": 148.1, "their_relaxing_in_the_gas_in_rev-vdW-DF2": -7.3, "the_D4_term_of_r²SCAN-D4": 92.3, "the_D4_term_of_PBE0-D4": 141.1}, "in_rev-vdW-DF2": {"mean_bonds_Å": {"relaxed_crystal": {"Hf–N": 2.174}, "gas": {"Hf–N": 2.172}}, "crystal": {"density_g_per_cm3": 1.452, "short_contacts_between_molecules_Å": {"H···H": 2.07, "C···H": 2.85, "C···C": 3.59}, "lowest_optical_modes_at_Γ_cm-1": "26 31 31 35 38 40 41 43 45 46 50 52", "space_group": "Cc", "hall_symbol": "C -2yc", "cell_Å_and_degrees": [11.794, 20.396, 11.607, 90.0, 90.263, 90.0], "fractional_sites": "Hf 0.0056 0.3348 0.3548; Si 0.7361 0.3988 0.3593; Si 0.0280 0.1678 0.3460; Si 0.2467 0.4246 0.3490; N 0.0409 0.3270 0.5287; N 0.8768 0.4001 0.3142; N 0.9679 0.2409 0.2983; N 0.1644 0.3609 0.2937; N 0.9922 0.3402 0.1327; C 0.9672 0.2729 0.7039; C 0.1113 0.3627 0.7190; C 0.9138 0.3885 0.6548; C 0.9008 0.4384 0.2093; C 0.8959 0.2398 0.1944; C 0.1937 0.3340 0.1801; C 0.0087 0.3375 0.6497; C 0.9066 0.3911 0.1071; C 0.9580 0.2737 0.0958; C 0.1066 0.3582 0.0923; C 0.7084 0.3180 0.4332; C 0.6335 0.4042 0.2342; C 0.7033 0.4708 0.4557; C 0.1663 0.1852 0.4229; C 0.0641 0.1120 0.2216; C 0.9308 0.1223 0.4467; C 0.1547 0.4835 0.4316; C 0.3173 0.4729 0.2304; C 0.3598 0.3930 0.4500; H 0.1177 0.3026 0.5293; H 0.8940 0.2536 0.6553; H 0.9414 0.2800 0.7945; H 0.0347 0.2355 0.7024; H 0.1812 0.3268 0.7169; H 0.0888 0.3709 0.8101; H 0.1428 0.4093 0.6833; H 0.9400 0.4337 0.6102; H 0.8932 0.4008 0.7449; H 0.8360 0.3703 0.6132; H 0.9824 0.4650 0.2176; H 0.8359 0.4763 0.1922; H 0.8141 0.2652 0.2097; H 0.8737 0.1894 0.1675; H 0.1934 0.2796 0.1820; H 0.2794 0.3486 0.1518; H 0.8235 0.3672 0.0977; H 0.9255 0.4166 0.0248; H 0.0355 0.2456 0.0775; H 0.9066 0.2754 0.0155; H 0.1118 0.4121 0.0885; H 0.1225 0.3390 0.0043; H 0.1961 0.7788 0.3687; H 0.7767 0.3017 0.4919; H 0.1298 0.8215 0.4838; H 0.6423 0.3628 0.1739; H 0.6420 0.4499 0.1840; H 0.0462 0.9031 0.2679; H 0.7526 0.4695 0.5364; H 0.6125 0.4728 0.4781; H 0.7247 0.5169 0.4108; H 0.2173 0.2223 0.3770; H 0.1539 0.2021 0.5122; H 0.7166 0.6396 0.4267; H 0.1310 0.1337 0.1674; H 0.9913 0.1003 0.1656; H 0.5970 0.5651 0.2556; H 0.9163 0.1520 0.5247; H 0.9668 0.0747 0.4739; H 0.3475 0.6131 0.4059; H 0.0881 0.5054 0.3766; H 0.2080 0.5238 0.4649; H 0.1130 0.4596 0.5053; H 0.2545 0.4946 0.1710; H 0.3769 0.4438 0.1785; H 0.3661 0.5135 0.2692; H 0.3197 0.3699 0.5255; H 0.4151 0.4328 0.4817; H 0.9136 0.8557 0.4082"}, "gas": {"Hf(C15H39N4Si3)(NHtBu)": {"search": "The learned potential OrbMol-v2 relaxed 32 shaken starts, with any groups turned, and no other isomer tried. DFT relaxed the shape that it has in the crystal's start, and the potential's lowest. They ended within 0.3 kJ/mol.", "ligand_atoms_at_bonding_distance": "Hf has 5 N", "dipole_D": 2.2, "symmetry_within_0.3_Å": {"symmetry_number": 1, "is_chiral": true}, "lowest_modes_cm-1": "16 21 25 43 53 58 66 71 73 82 93 98", "structure_Å": "Hf -0.074 0.020 -0.027; Si 1.405 3.053 -0.381; Si 1.126 -1.631 2.772; Si -2.264 -1.704 -1.976; N 1.228 -1.107 -1.150; N -0.004 2.035 -0.509; N 0.402 -0.266 1.972; N -1.861 -0.973 -0.444; N -1.925 1.196 1.315; C 1.967 -2.289 -3.187; C 2.473 0.139 -2.860; C 3.633 -1.586 -1.457; C -1.318 2.700 -0.517; C -0.035 0.844 2.839; C -2.876 -0.942 0.618; C 2.308 -1.206 -2.148; C -1.907 2.613 0.893; C -1.551 1.004 2.733; C -3.185 0.511 0.962; C 2.803 2.023 0.359; C 1.113 4.515 0.784; C 1.875 3.799 -2.046; C 1.195 -3.118 1.618; C 0.086 -2.136 4.267; C 2.870 -1.226 3.359; C -1.607 -0.632 -3.379; C -4.138 -1.806 -2.199; C -1.595 -3.462 -2.122; H 1.027 -2.070 -0.834; H 1.844 -3.271 -2.698; H 2.772 -2.385 -3.934; H 1.031 -2.049 -3.713; H 1.524 0.463 -3.316; H 3.231 0.062 -3.655; H 2.799 0.919 -2.158; H 3.899 -0.843 -0.690; H 4.459 -1.647 -2.185; H 3.543 -2.568 -0.964; H -2.002 2.210 -1.237; H -1.263 3.761 -0.828; H 0.456 1.795 2.551; H 0.229 0.681 3.902; H -2.518 -1.468 1.527; H -3.815 -1.444 0.325; H -1.249 3.170 1.578; H -2.920 3.060 0.959; H -2.019 0.073 3.090; H -1.929 1.839 3.359; H -3.597 0.996 0.062; H -3.932 0.606 1.777; H 2.732 2.020 1.459; H 2.794 0.971 0.034; H 3.786 2.442 0.087; H 0.923 4.189 1.819; H 0.272 5.153 0.467; H 2.012 5.154 0.800; H 2.085 3.029 -2.803; H 2.764 4.445 -1.958; H 1.050 4.423 -2.429; H 0.234 -3.286 1.101; H 1.989 -3.020 0.863; H 1.411 -4.023 2.209; H 0.555 -2.987 4.788; H -0.923 -2.452 3.954; H -0.028 -1.328 5.007; H 3.513 -0.966 2.502; H 3.334 -2.075 3.889; H 2.871 -0.364 4.047; H -2.160 0.322 -3.423; H -1.725 -1.133 -4.355; H -0.541 -0.397 -3.248; H -4.616 -2.537 -1.529; H -4.357 -2.122 -3.233; H -4.628 -0.830 -2.044; H -0.501 -3.494 -2.017; H -1.851 -3.912 -3.096; H -2.028 -4.100 -1.334"}}}, "run_times": ["r²SCAN single point on a molecule, to choose its spin, in VASP (77 atoms): 66 s on 32 vCPUs (AMD EPYC).", "rev-vdW-DF2 relaxation of a crystal and its cell in VASP (154 atoms): 991 s on 16 vCPUs (AMD EPYC).", "rev-vdW-DF2 force constants of a crystal by finite differences in VASP, 4 runs (154 atoms): 3,946 to 5,612 s each on 16 vCPUs (AMD EPYC, Intel Xeon).", "phonons and free energies from the force constants, in Phonopy (154 atoms): 7 s on 4 vCPUs (Intel Xeon).", "single points on a crystal, up to r²SCAN+rVV10, in VASP (154 atoms): 639 s on 16 vCPUs (Intel Xeon).", "single points on a crystal, up to PBE0, in VASP (154 atoms): 5,252 s on 32 vCPUs (AMD EPYC).", "rev-vdW-DF2 single point on a molecule in its crystal's shape, in VASP (77 atoms): 163 s on 32 vCPUs (Intel Xeon).", "a search of a molecule's shapes, with the learned potential OrbMol-v2 (77 atoms): 251 s on 8 vCPUs (AMD EPYC).", "rev-vdW-DF2 relaxation of a molecule in VASP, 2 runs (77 atoms): 812 to 1,975 s each on 32 vCPUs (AMD EPYC).", "rev-vdW-DF2 force constants of a molecule by finite differences in VASP, 20 runs (77 atoms): 1,023 to 5,367 s each on 32 vCPUs (AMD EPYC, Intel Xeon).", "single points on a molecule, up to r²SCAN+rVV10, in VASP (77 atoms): 549 s on 32 vCPUs (Intel Xeon).", "single points on a molecule, up to PBE0, in VASP (77 atoms): 1,000 s on 32 vCPUs (AMD EPYC)."]}